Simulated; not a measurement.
{"formula": "Zr2Ti5Co2Ni", "space_group": "P4/mbm", "property": "orbital make-up of the electronic states", "method": {"name": "r²SCAN, with Löwdin's projections of the states", "program": "our DFT code", "known_error": "In our tests on 61 crystals, our DFT code and VASP agreed within 0.05 eV on a centre and 1 point on a share nine times in ten, but another choice of orbitals often changes a share by 10 to 60% of itself, and typically moves a centre by 0.1 eV, or by 0.3 for an early metal's d and 0.7 for a metal's p."}, "notes": ["Our DFT code projects the states on free atoms' orbitals, made orthogonal by Löwdin's method, and our own script averages over energy, so counts and shares are approximate.", "A shell's centre is the mean energy of the middle 80% of its filled states, over all its element's atoms, and its marks are the means around their 10% and 90% points. Its count includes its share of the bonds, so a formally empty shell has one too.", "Energies are from the Fermi level, and states are counted down to −12 eV, or −17 for Zr 4d and Ti 3d. A shell may have gaps between its marks, so its centre is a mean and needn't be a level. Weight in a distant band can pull a mark far out, and the centre too.", "Densities of states are of both spins, and are converged to about 5%, except beside narrow peaks and in dips. Those at the Fermi level are averaged over about 0.1 eV, so beside a steep edge they take in its tail.", "The rest of the states lies in shells that aren't named, such as most elements' outer s, or in no orbital, as between the atoms. Most metals' empty p shells aren't projected on, so their neighbours' counts and shares take in part of that weight.", "The remaining notes are on the crystal's structure and ground state.", "r²SCAN puts the magnetic metals Cr, Fe and Co too low in energy beside many of their compounds, so one that has been made can seem unstable, most of all where that element is among its competing phases."], "caution": "The crystal's structure or ground state is in some doubt; see the notes after the results.", "values": {"filled_shells": {"Zr 4d": {"electrons_per_atom": 3.2, "centre_eV": -1.63, "lower_mark_eV": -3.5, "upper_mark_eV": -0.3}, "Ti 3d": {"electrons_per_atom": 2.9, "centre_eV": -1.76, "lower_mark_eV": -3.4, "upper_mark_eV": -0.3}, "Co 3d": {"electrons_per_atom": 7.9, "centre_eV": -2.36, "lower_mark_eV": -3.3, "upper_mark_eV": -1.3}, "Ni 3d": {"electrons_per_atom": 8.8, "centre_eV": -2.6, "lower_mark_eV": -3.4, "upper_mark_eV": -1.5}}, "states_at_the_fermi_level_per_eV_per_atom": 0.96, "mean_states_per_eV_per_atom_in_ranges_from_the_fermi_level": {"−1.5 to 0 eV": 0.98, "−0.3 to 0 eV": 0.9, "0 to 0.3 eV": 0.95, "0 to 1.5 eV": 1.29}, "shares_at_the_fermi_level_percent": {"Ti 3d": 48, "Zr 4d": 21, "Co 3d": 7, "Ni 3d": 6, "the rest": 18}, "states_at_the_fermi_level_per_eV_per_atom_of_its_element": {"Zr 4d": 1.0, "Ti 3d": 0.91, "Co 3d": 0.34, "Ni 3d": 0.57}}, "structure": {"cell": {"a": 10.338, "c": 3.018}, "sites": [["Zr", "4g", 0.1777, 0.6777, 0], ["Ti", "2c", 0, 0.5, 0.5], ["Ti", "8j", 0.0563, 0.1995, 0.5], ["Co", "4g", 0.3696, 0.8696, 0], ["Ni", "2a", 0, 0, 0]], "relaxed_in": "r²SCAN", "starting_structure": "a calculated one from the Alexandria database"}, "ground_state": {"method": "r²SCAN", "program": "our DFT code", "energy_above_hull_meV_per_atom": 55, "magnetic_order": "ferrimagnetic", "kind_of_order_is_decided_in_this_method": false}, "notes_on_the_results": {"notes": ["Within 1.5 eV of the Fermi level the density of states, per eV and atom and averaged over about 0.1 eV, is highest (1.92) at +1.30 eV. Within 1.5 eV of the Fermi level it is lowest (0.83) at +0.25 eV.", "The remaining notes are on the crystal's structure and ground state.", "The magnetic order is undecided, since the lowest states are too close to rank with confidence. DFT often gives a metal weak moments that the real one lacks, so this one's may not be real."]}, "run_times": {"this_property": ["Our DFT code, r²SCAN single point with density of states (20 atoms, 192 k-points, 1,078-point k-mesh for the density of states, spin-polarised): 4.7 min on 16 vCPUs (Intel Xeon)."]}}